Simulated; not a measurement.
{"formula": "Cs2BaCl4", "space_group": "Pbam", "property": "Bader charges", "method": {"name": "r²SCAN+rVV10, with Bader's analysis of the density", "program": "our DFT code", "known_error": "In our tests on over 100 crystals, our DFT code's and VASP's mean charges of an element differed by 0.01 e in the median, and by about 0.3 e at most, in perchlorates, where our DFT code's match a calculation with all the electrons."}, "notes": ["A Bader charge is not an oxidation state: in a salt it's usually smaller, and in an alloy it also counts how the atoms share the space.", "Our own script averages the atoms' charges, and gives any maximum of the density on a bond between two like atoms of a non-metal or metalloid to those atoms.", "The remaining notes are on the crystal's structure and ground state.", "The gap of a halide in r²SCAN+rVV10 is typically 25 to 35% too narrow, by our tests."], "values": {"mean_charges_e": {"Cs": 0.86, "Ba": 1.61, "Cl": -0.83}, "mean_basin_volumes_Å3": {"Cs": 38.1, "Ba": 28.2, "Cl": 38.0}}, "structure": {"cell": {"a": 8.497, "b": 13.223, "c": 4.871}, "sites": [["Cs", "4g", 0.0706, 0.3198, 0], ["Ba", "2b", 0, 0, 0.5], ["Cl", "4g", 0.212, 0.0517, 0], ["Cl", "4h", 0.1506, 0.7937, 0.5]], "relaxed_in": "r²SCAN+rVV10", "starting_structure": "a calculated one from the Alexandria database"}, "ground_state": {"method": "r²SCAN+rVV10", "program": "our DFT code", "energy_above_hull_meV_per_atom": 52, "magnetic_order": "none"}, "notes_on_the_results": {"notes": ["The basins leave out 6% of the cell, where the density is under 0.001 electrons per bohr³.", "The remaining notes are on the crystal's structure and ground state.", "Another structure of this formula, one from the Materials Project in space group I-42d, lies 21 meV per atom below the crystal."]}, "run_times": {"this_property": ["Our DFT code, r²SCAN+rVV10 single point with Bader charges (14 atoms, 72 k-points): 62 s on 4 vCPUs (Intel Xeon)."]}}